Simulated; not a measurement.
{"formula": "WRuZn", "space_group": "P4/nmm", "property": "Mössbauer parameters", "of": {"nucleus": "99Ru"}, "method": {"name": "r²SCAN", "program": "dft", "known_error": "In our tests its isomer shifts missed 11 measured ones by 0.06 mm/s on average, of a range of 1.9."}, "notes": ["The parameters are for atoms at rest. Velocities are for the γ ray of 89.4 keV. The coupling is eQVzz, for the excited level's tabulated quadrupole moment Q of +231 mb (Stone, IAEA, INDC(NDS)-0833, 2021).", "The isomer shift is against Ru metal, from the density at the nucleus by a straight line that is fitted to the measured shifts of 11 sites. Four of those are complex ions, which we calculated in salts of our own choice. We haven't compared this nucleus's calculated couplings with measured ones.", "Spin–orbit coupling is left out, which can move the gradients at and beside W. In our tests it moved some heavy elements' by next to nothing, and Bi's in Bi₂Se₃ by over half."], "structure": {"origin_choice": 2, "cell": {"a": 3.106, "c": 8.957}, "sites": [["W", "2c", 0.25, 0.25, 0.0931], ["Ru", "2c", 0.25, 0.25, 0.7489], ["Zn", "2c", 0.25, 0.25, 0.4254]], "relaxed_in": "r²SCAN", "starting_structure": "a calculated one from the Alexandria database"}, "values": {"sites": {"Ru": {"isomer_shift_mm_per_s": -0.23, "quadrupole_coupling_mm_per_s": -0.66, "Vzz_1e21_V_per_m2": -8.54, "asymmetry": 0, "Vzz_axis": "along c (towards a neighbouring Zn)"}}}, "ground_state": {"method": "r²SCAN", "program": "dft", "energy_above_hull_meV_per_atom": 66, "magnetic_order": "none"}, "notes_on_the_results": {"notes": ["By Löwdin's projections, Ru's d orbitals hold 7.52 electrons, and dxy + dx²−y² − (dxz + dyz)/2 − dz² is −0.18, with z along the axis of Vzz. These counts move charge from anions to cations, so they compare only between sites with like neighbours, and to about 0.03 electron. A positive imbalance makes Vzz more positive, but uneven p orbitals, which aren't counted, often outweigh it."]}, "run_times": {"this_property": ["r²SCAN single point with electric field gradients (6 atoms, 4,732 k-points): 10 s on 16 vCPUs (AMD EPYC).", "r²SCAN single point with electric field gradients (6 atoms, 2,000 k-points): 18 s on 4 vCPUs (AMD EPYC).", "r²SCAN single point (6 atoms, 968 k-points): 13 s on 4 vCPUs (AMD EPYC).", "Together these used 4.7 vCPU-minutes."]}}